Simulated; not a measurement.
{"formula": "C13H9ClCu2N4", "space_group": "P-1", "property": "electric field gradients and quadrupole couplings", "method": {"name": "r²SCAN+rVV10", "program": "dft", "known_error": "In our tests on 74 crystals, 83 quadrupole couplings of various elements lay typically 10% from the measured ones, and within 25% four times in five, though small ones can be far off."}, "notes": ["The gradients are for atoms at rest. Vzz is the tensor's principal value of largest size. A coupling is the size of eQVzz/h, for the isotope's tabulated quadrupole moment Q (Stone, IAEA, INDC(NDS)-0833, 2021). A site's number counts its element's sites in the structure's order.", "Our tests had no ²H, and no ¹⁴N in a molecule. Where water or a CH₃, NH₃ or NH₄ group turns, a measured coupling is an average, and can be far smaller.", "The remaining notes are on the crystal's structure and ground state.", "r²SCAN binds monovalent Cu in halides too weakly against divalent Cu and the metal, by 0.3 to 0.5 eV for each Cu atom in our tests against measurement. So it makes the real CuCl, CuBr and CuI unstable, and halides with less Cu too stable.", "r²SCAN+rVV10 puts Cu's and Ag's filled d levels too high, so such a compound's gap is typically 0.6 to 1.1 eV too narrow, and can close."], "caution": "Some of these results are doubtful; see the notes after them.", "values": {"sites": {"Cu1": {"Vzz_1e21_V_per_m2": 15.0, "asymmetry": 0.48, "Vzz_axis": "at 88° to its shortest bond (to N)", "isotope": "63Cu", "quadrupole_coupling_size_MHz": 79.6, "highest_NQR_line_MHz": 41.3}, "Cu2": {"Vzz_1e21_V_per_m2": 14.7, "asymmetry": 0.58, "Vzz_axis": "at 89° to its shortest bond (to N)", "isotope": "63Cu", "quadrupole_coupling_size_MHz": 78.3, "highest_NQR_line_MHz": 41.3}, "C1": {"Vzz_1e21_V_per_m2": 3.05, "asymmetry": 0.14}, "C2": {"Vzz_1e21_V_per_m2": 2.63, "asymmetry": 0.99}, "C3": {"Vzz_1e21_V_per_m2": 2.71, "asymmetry": 0.1}, "C4": {"Vzz_1e21_V_per_m2": 2.89, "asymmetry": 0.88}, "C5": {"Vzz_1e21_V_per_m2": -1.55, "asymmetry": 0.36}, "C6": {"Vzz_1e21_V_per_m2": -1.65, "asymmetry": 0.46}, "C7": {"Vzz_1e21_V_per_m2": 3.24, "asymmetry": 0.29}, "C8": {"Vzz_1e21_V_per_m2": 3.3, "asymmetry": 0.27}, "C9": {"Vzz_1e21_V_per_m2": 1.42, "asymmetry": 0.21}, "C10": {"Vzz_1e21_V_per_m2": 2.55, "asymmetry": 0.18}, "C11": {"Vzz_1e21_V_per_m2": 2.77, "asymmetry": 0.94}, "C12": {"Vzz_1e21_V_per_m2": 2.71, "asymmetry": 0.94}, "C13": {"Vzz_1e21_V_per_m2": 2.77, "asymmetry": 0.1}, "N1": {"Vzz_1e21_V_per_m2": 6.31, "asymmetry": 0.59, "isotope": "14N", "quadrupole_coupling_size_MHz": 3.12, "highest_NQR_line_MHz": 2.8}, "N2": {"Vzz_1e21_V_per_m2": 6.24, "asymmetry": 0.65, "isotope": "14N", "quadrupole_coupling_size_MHz": 3.09, "highest_NQR_line_MHz": 2.82}, "N3": {"Vzz_1e21_V_per_m2": -6.09, "asymmetry": 0.12, "isotope": "14N", "quadrupole_coupling_size_MHz": 3.01, "highest_NQR_line_MHz": 2.34}, "N4": {"Vzz_1e21_V_per_m2": -5.83, "asymmetry": 0.06, "isotope": "14N", "quadrupole_coupling_size_MHz": 2.88, "highest_NQR_line_MHz": 2.2}, "H1": {"Vzz_1e21_V_per_m2": 2.81, "asymmetry": 0.06, "isotope": "2H", "quadrupole_coupling_size_MHz": 0.194, "highest_NQR_line_MHz": 0.148}, "H2": {"Vzz_1e21_V_per_m2": 2.82, "asymmetry": 0.07, "isotope": "2H", "quadrupole_coupling_size_MHz": 0.195, "highest_NQR_line_MHz": 0.15}, "H3": {"Vzz_1e21_V_per_m2": 2.88, "asymmetry": 0.06, "isotope": "2H", "quadrupole_coupling_size_MHz": 0.199, "highest_NQR_line_MHz": 0.153}, "H4": {"Vzz_1e21_V_per_m2": 2.78, "asymmetry": 0.08, "isotope": "2H", "quadrupole_coupling_size_MHz": 0.192, "highest_NQR_line_MHz": 0.148}, "H5": {"Vzz_1e21_V_per_m2": 2.92, "asymmetry": 0.07, "isotope": "2H", "quadrupole_coupling_size_MHz": 0.202, "highest_NQR_line_MHz": 0.155}, "H6": {"Vzz_1e21_V_per_m2": 2.92, "asymmetry": 0.07, "isotope": "2H", "quadrupole_coupling_size_MHz": 0.202, "highest_NQR_line_MHz": 0.155}, "H7": {"Vzz_1e21_V_per_m2": 2.81, "asymmetry": 0.08, "isotope": "2H", "quadrupole_coupling_size_MHz": 0.194, "highest_NQR_line_MHz": 0.15}, "H8": {"Vzz_1e21_V_per_m2": 2.9, "asymmetry": 0.09, "isotope": "2H", "quadrupole_coupling_size_MHz": 0.2, "highest_NQR_line_MHz": 0.155}, "H9": {"Vzz_1e21_V_per_m2": 2.88, "asymmetry": 0.06, "isotope": "2H", "quadrupole_coupling_size_MHz": 0.199, "highest_NQR_line_MHz": 0.152}, "Cl": {"Vzz_1e21_V_per_m2": -6.22, "asymmetry": 0.27, "isotope": "35Cl", "quadrupole_coupling_size_MHz": 12.3, "highest_NQR_line_MHz": 6.22}}}, "structure": {"cell": {"a": 8.542, "b": 9.174, "c": 9.701, "alpha": 62.84, "beta": 73.49, "gamma": 65.86}, "sites": [["Cu", "2i", 0.2274, 0.1952, 0.0833], ["Cu", "2i", 0.2369, 0.0205, 0.4602], ["C", "2i", 0.1275, 0.2479, 0.6659], ["C", "2i", 0.131, 0.201, 0.8222], ["C", "2i", 0.1785, 0.6027, 0.8651], ["C", "2i", 0.1868, 0.7191, 0.7119], ["C", "2i", 0.2552, 0.483, 0.1352], ["C", "2i", 0.2563, 0.3569, 0.3904], ["C", "2i", 0.2562, 0.3088, 0.5556], ["C", "2i", 0.258, 0.6024, 0.9731], ["C", "2i", 0.2785, 0.5026, 0.262], ["C", "2i", 0.341, 0.7261, 0.9173], ["C", "2i", 0.3445, 0.8374, 0.7626], ["C", "2i", 0.3796, 0.2679, 0.769], ["C", "2i", 0.3854, 0.3171, 0.6107], ["N", "2i", 0.2259, 0.3306, 0.186], ["N", "2i", 0.2259, 0.254, 0.3428], ["N", "2i", 0.2539, 0.212, 0.8752], ["N", "2i", 0.2681, 0.8364, 0.6591], ["H", "2i", 0.0248, 0.2365, 0.631], ["H", "2i", 0.0325, 0.1533, 0.9097], ["H", "2i", 0.1101, 0.5124, 0.8998], ["H", "2i", 0.1241, 0.7224, 0.6271], ["H", "2i", 0.2935, 0.6135, 0.2628], ["H", "2i", 0.4063, 0.7338, 0.9934], ["H", "2i", 0.4115, 0.9312, 0.7174], ["H", "2i", 0.4793, 0.2717, 0.8141], ["H", "2i", 0.4925, 0.3564, 0.5318], ["Cl", "2i", 0.1862, 0.9405, 0.2783]], "relaxed_in": "r²SCAN+rVV10", "starting_structure": "a measured one from the Crystallography Open Database"}, "ground_state": {"method": "r²SCAN+rVV10", "program": "dft", "energy_above_hull_meV_per_atom": 244, "magnetic_order": "none"}, "notes_on_the_results": {"notes": ["By Löwdin's projections, Cu1's d orbitals hold 9.73 electrons, and dxy + dx²−y² − (dxz + dyz)/2 − dz² is −0.04, with z along the axis of Vzz; Cu2's d orbitals hold 9.73 electrons, and dxy + dx²−y² − (dxz + dyz)/2 − dz² is −0.03, with z along the axis of Vzz. These counts move charge from anions to cations, so they compare only between sites with like neighbours, and to about 0.03 electron. A positive imbalance makes Vzz more positive, but uneven p orbitals, which aren't counted, often outweigh it.", "Where the asymmetry is near 1, Vzz's sign and axis say little.", "The remaining notes are on the crystal's structure and ground state.", "Its volume ends 6% smaller than in the measured structure from which it began. The calculation leaves out thermal and zero-point expansion."]}, "run_times": {"this_property": ["r²SCAN+rVV10 single point with electric field gradients (58 atoms, 64 k-points): 40 s on 16 vCPUs (AMD EPYC).", "r²SCAN+rVV10 single point (58 atoms, 64 k-points): 50 s on 16 vCPUs (AMD EPYC).", "Together these used 24 vCPU-minutes."]}}